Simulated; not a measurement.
{"formula": "YbPO4", "space_group": "I4_1/amd", "property": "relaxed structure and ground state", "method": {"name": "r²SCAN+D3", "program": "dft", "in_general": "The crystal is relaxed with density functional theory in a plane-wave PAW code, using r²SCAN+D3, with spin. That is r²SCAN, a meta-GGA functional, with the D3(BJ) correction for dispersion forces. DFT starts from a learned potential's guess (PET-MAD or PET-OMat) where that lies near the starting structure, and from the starting structure too where the guess goes far. A few collinear magnetic orders are tried wherever a moment survives, and the relaxation keeps the starting symmetry unless such an order lowers it. All this is at 0 K, for perfectly ordered crystals, without zero-point energy, spin–orbit coupling or a Hubbard U. D3 adds an attraction between pairs of atoms, whose strength goes by their elements and their numbers of neighbours. It is used with Becke–Johnson damping and without its three-body term. D4 has one, but its pair terms differ too, since they depend on charges and have other fitted numbers. In the binding between layers, chains or molecules, that difference outweighed the triples in about half of 38 crystals that we compared. For some elements the pairs' strength can change abruptly with the number of neighbours, which put steps of up to 75 meV per atom in the energies of their measured crystals as we scaled the cells. Such steps turned up with Cr, Mn, Fe, Co, Ni, Ge, Mo, Tc, Ru, Pd, In, Sn, W, Re, Tl and Pb, though seldom with some of them.", "caveats": ["r²SCAN binds trivalent Yb too weakly, by about 0.6 eV for each Yb atom beyond its usual error, and divalent YbCl₂ by 0.4, in our tests against measurement. It also puts Yb's filled 4f levels too high, which narrows the gap of a compound of divalent Yb or closes it."]}, "notes": ["r²SCAN binds trivalent Yb too weakly, by about 0.6 eV for each Yb atom beyond its usual error, and divalent YbCl₂ by 0.4, in our tests against measurement. It also puts Yb's filled 4f levels too high, which narrows the gap of a compound of divalent Yb or closes it."], "caution": "Some of these results are doubtful; see the notes after them.", "structure": {"origin_choice": 2, "cell": {"a": 6.802, "c": 5.957}, "sites": [["Yb", "4a", 0, 0.75, 0.125], ["P", "4b", 0, 0.25, 0.375], ["O", "16h", 0, 0.0736, 0.2134]], "relaxed_in": "r²SCAN+D3", "starting_structure": "a measured one from the Crystallography Open Database", "before_relaxation": {"space_group": "I4_1/amd", "origin_choice": 2, "cell": {"a": 6.809, "c": 5.964}, "sites": [["Yb", "4a", 0, 0.75, 0.125], ["P", "4b", 0, 0.25, 0.375], ["O", "16h", 0, 0.074, 0.215]]}}, "values": {"volume_Å3_per_atom": 11.48, "density_g_per_cm3": 6.46, "formation_energy_eV_per_atom": -3.127, "band_gap_eV": 0.89, "magnetic_order": "ferromagnetic", "net_spin_moment_μB_per_formula_unit": 1.0, "largest_atomic_spin_moment_μB": 0.97}, "measured": ["Measured at an unlisted temperature: a = 6.809 Å and c = 5.964 Å (Ni et al., American Mineralogist 80, 21, 1995; COD 9001660). The relaxed volume is 0.3% smaller. In the measured cell, the relaxed fractional coordinates put every atom within 0.01 Å of its measured place."], "notes_on_the_results": {"notes": ["Relaxed YbPO₄: space group I4_1/amd, 12 atoms in the primitive cell, 11.48 Å³ per atom, 6.46 g/cm³", "Neighbours: Yb has 8 O (4 at 2.26 and 4 at 2.35 Å) [distorted YbO₈ triangular dodecahedron]. P has 4 O at 1.54 Å. O has 1 P at 1.54 Å and 2 Yb at 2.26 and 2.35 Å. The shortest Yb–Yb distance is 3.71 Å.", "Formation energy: −3.127 eV per atom, from fcc Yb (space group Fm-3m), black P (space group Cmce; measured enthalpies start from red P or else from white P, which lies higher) and O₂ molecules.", "Magnetism: undecided, since the lowest states are too close to rank with confidence. One has opposed spins and no net moment, and the results here are for another, which is ferromagnetic, with a net moment of 1.00 μB per formula unit (μ₀M = 0.169 T). The moments within atomic spheres, whose radii are about 0.4 of each atom's shortest bond and so grow with it, are Yb 0.97 μB.", "This is the lowest state found from 12 collinear starts. On the structure to which parallel spins first relaxed, rougher runs with fewer k-points give the states these energies in meV per Yb, by the share of Yb–Yb pairs that are opposed: half at 3.72 Å, half at 5.67 Å and all at 5.97 Å, −253; half at 3.72 Å, half at 5.67 Å and none at 5.97 Å, −253; 3/4 at 3.72 Å, half at 5.67 Å and all at 5.97 Å, −241; 1/4 at 3.72 Å, half at 5.67 Å and all at 5.97 Å, −99; parallel, 0; all at 3.72 Å, none at 5.67 Å and none at 5.97 Å, +15.3. With each relaxed and with the full k-points, the best other state lies 0.3 meV per Yb higher. The gap depends on the order: in r²SCAN+D3 and on the same k-points, the other state, with opposed spins and no net moment, has a gap that is 0.07 eV wider. The list leaves out further states, from −99 up. In the list, the states at 0 and +15.3 are metals.", "Parallel spins gain 255 meV per Yb on leaving the crystal's symmetry, under which the electrons share a degenerate level's orbitals equally. That comes from filling some of those orbitals rather than others, together with the distortion, and mostly from the filling if the atoms hardly move.", "Spin–orbit coupling, which is left out here, splits an f shell's levels by itself, so the real crystal may have no such gain and no such distortion.", "The list is from before parallel spins gained 255 meV per Yb, so its differences hold much of that gain, and aren't couplings of the spins.", "Band gap (r²SCAN+D3): 0.89 eV. Whether it is direct is left open, since the calculated cell is nearly 4 copies of a smaller one, whose bands it folds together."]}, "run_times": {"this_calculation": ["r²SCAN+D3 single point, 14 runs (12 atoms): from 4 s (5×5×5 k-mesh, light settings) to 1.7 min (5×5×5 k-mesh, spin-polarised, light settings) on 4 vCPUs (AMD EPYC), summing to 5.5 min.", "r²SCAN+D3 single point, 10 runs (spin-polarised): from 12 s (24 atoms, 108 k-points, light settings) to 6.0 min (48 atoms, 4×4×4 k-mesh) on 16 vCPUs, summing to 16 min.", "r²SCAN+D3 relaxation, 7 runs (spin-polarised): from 85 s (12 atoms, 256 k-points, 9 steps) to 26 min (48 atoms, 4×4×4 k-mesh, 2 steps) on 16 vCPUs, summing to 58 min.", "r²SCAN+D3 relaxation, 2 runs (48 atoms, 45 k-points, spin-polarised): 3.8 min (6 steps) and 14 min (7 steps) on 32 vCPUs (AMD EPYC).", "r²SCAN+D3 relaxation, with its SCF unconverged, 3 runs (spin-polarised): from 2.0 min (24 atoms, 75 k-points) to 4.8 min (48 atoms, 45 k-points) on 16 vCPUs (AMD EPYC), summing to 9.1 min.", "r²SCAN+D3 single point with band energies, 2 runs (48 atoms, 4×4×4 k-mesh, spin-polarised): 28 min (bands at 46 k-points) and 38 min (bands at 12 k-points) on 16 vCPUs (Intel Xeon).", "r²SCAN+D3 single point with band energies, with its SCF unconverged, 2 runs (48 atoms, 4×4×4 k-mesh, bands at 12 k-points, spin-polarised): 54 to 86 min each on 4 vCPUs (Intel Xeon).", "s-dftd3, D3 dispersion energies at several volumes (12 atoms): 1 s on 4 vCPUs (AMD EPYC).", "Together these used 59 vCPU-hours."]}}